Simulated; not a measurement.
{"material": "Al on InAlAs₂(001)", "family": "semiconductors under one contact", "design": {"semiconductor": "InAlAs2", "face": "(001)", "contact": "Al"}, "name": "Al on InAlAs₂(001)", "semiconductor": "InAlAs2", "semiconductor_face": "(001)", "contact": "Al", "contact_structure": "fcc", "contact_space_group": "Fm-3m", "spin": "none, so any magnetic order is left out", "terminating_element": null, "segregated_element": null, "method": "Periodic cells of alternating semiconductor and contact, each with two interfaces and its own orientation of the contact, which takes the strain. The learned potential PET-MAD chose each cell's endings and arrangement. Our DFT code then relaxed all but the semiconductor's middle in r²SCAN (PAW, 480 eV). A barrier joins r²SCAN's Fermi level to the bulk's HSE06 band edges through the electrostatic potential in that middle, with spin–orbit coupling in the valence edge. It and the interface energy are means of the cell's two interfaces. The interface energy is against the bulk semiconductor and the strained contact, whose strain energy is the learned potential's, at the chemical potentials given, which are in the middle of any range that is left free, and against the pure element for any added atoms. That with no reservoir has each cell at the potentials that favour it least, of those that the two crystals allow with the difference between the two mixed elements held as given. A relaxation has settled once its forces are under 0.12 eV/Å and the next step promises under 0.03 eV, or once they are under 0.35 eV/Å and two steps have gained under 0.03 eV.", "check_against_measurements": {"summary": "The calculated electron barriers were compared with 84 published values, for cleanly laid metals and a few silicides on 16 semiconductors, and their difference between two semiconductors under one contact was 0.42 eV off (root mean square), or 0.38 eV without two partly finished cases. Diamond, SiC, GaN and ZnO were then set aside, as their barriers had been 0.6 to 1.2 eV off in separate checks of changing the contact, and on the other eleven it was 0.30 eV off, against 0.58 eV for predicting none, with barriers that were 0.16 eV too low on average, and nearly 0.4 eV on ZnS, ZnTe and CdTe. The difference between two contacts on one III–V crystal was worse than predicting none, and so was that between two nitrides or other such compounds on Si or Ge. On Ge, counting a later comparison, six of the seven contacts that were calculated under 0.35 eV measure 0.49 to 0.60. The ordered alloys, InAs, GaSb, AlSb, AlP, BP, BAs, BeTe, CdSe, the polar faces of CdS, compound contacts on any of these but Si and Ge, hole barriers, interface energies and the effect of changing the face are unchecked.", "properties": {"electron barrier": {"bar": "missed, with an error in a change of 0.42 eV, against a bar of 0.40 and 1.50 for predicting no change, once two partly finished cases are counted", "least_change_taken_as_resolved": "0.45 eV"}}, "failed": {"a barrier's change between two contacts on one III–V crystal": "an error in a change of 0.22 eV, against a bar of 0.40 and 0.17 for predicting no change", "a barrier's change between two nitrides or other such compounds on Si or Ge": "an error in a change of 0.36 eV, against a bar of 0.40 and 0.26 for predicting no change"}}, "notes": ["arsenic's chemical potential is against its layers as r²SCAN relaxed them, which lie much further apart than in grey arsenic", "every interface is clean and at 0 K; the search lets the outer 3 to 4 Å of each crystal mix, which for a reactive metal can take up most or all of the contact, as that may be only 11 Å thick", "the search is short and can miss the lowest arrangement, and the barriers have no image lowering or band bending", "the k-mesh is shifted to leave out the zone's centre, so states at a band's very edge aren't sampled; a negative barrier means that the Fermi level lies in the band, and its size is rough", "VASP supplied the band edges' small steps from the k-mesh to the true extrema, and the spin–orbit shift", "the two mixed elements' chemical potentials differ as the energies of formation of InAs and AlAs do, or as nearly as the contact allows", "InAlAs₂ is an ordered crystal, which stands for the alloy with equal parts"], "caution": "Some of these results are doubtful; see the notes after them.", "electron_barrier_eV": 0.62, "hole_barrier_eV": 0.74, "hse06_band_gap_eV": 1.36, "interface_energy_J_per_m2": 0.89, "interface_energy_with_no_reservoir_J_per_m2": 0.89, "values_are": "means over the cells", "cells_without_a_result": 0, "barrier_standard_error_eV": 0.07, "barrier_standard_error_is": "from the 0.14 eV by which such a contact's cells usually scatter", "chemical_potentials_against_the_elements_eV": {"In": 0.0, "Al": 0.0, "As": -0.99}, "cells": [{"contact_face": "(100)", "contact_strains_percent": [-1.9, -1.9], "area_angstrom2": 69.1, "formula": "Al74As32In16", "electron_barrier_eV": 0.61, "hole_barrier_eV": 0.75, "interface_energy_J_per_m2": 0.83, "k_mesh": [4, 4, 1], "largest_force_eV_per_angstrom": 0.08, "relaxation_settled": true, "thickest_mixed_layer_angstrom": 0.0, "contact_atoms": 58, "contact_atoms_over_3.6_angstrom_from_the_semiconductors": 45, "structure_from_the_learned_potential": {"lattice_angstrom": [[8.311, 0.0, 0.0], [0.0, 8.311, 0.0], [-0.701, -0.717, 38.117]], "species": ["Al", "Al", "Al", "Al", "Al", "Al", "Al", "Al", "Al", "Al", "Al", "Al", "Al", "Al", "Al", "Al", "Al", "Al", "In", "In", "In", "In", "As", "As", "As", "As", "Al", "Al", "Al", "Al", "As", "As", "As", "As", "In", "In", "In", "In", "As", "As", "As", "As", "Al", "Al", "Al", "Al", "As", "As", "As", "As", "In", "In", "In", "In", "As", "As", "As", "As", "Al", "Al", "Al", "Al", "As", "As", "As", "As", "In", "In", "In", "In", "As", "As", "As", "As", "Al", "Al", "Al", "Al", "As", "As", "As", "As", "Al", "Al", "Al", "Al", "Al", "Al", "Al", "Al", "Al", "Al", "Al", "Al", "Al", "Al", "Al", "Al", "Al", "Al", "Al", "Al", "Al", "Al", "Al", "Al", "Al", "Al", "Al", "Al", "Al", "Al", "Al", "Al", "Al", "Al", "Al", "Al", "Al", "Al", "Al", "Al"], "cartesian_positions_angstrom": [[0.693, 0.011, -14.637], [3.466, 0.012, -14.634], [6.236, 0.013, -14.593], [3.457, 2.779, -14.59], [0.701, 2.779, -14.59], [0.7, 5.555, -14.591], [3.458, 5.557, -14.589], [6.235, 2.78, -14.592], [6.235, 5.558, -14.59], [2.081, 1.367, -12.61], [2.081, 6.959, -12.61], [4.821, 4.167, -12.59], [7.648, 4.168, -12.59], [7.626, 1.374, -12.574], [4.851, 1.375, -12.573], [7.626, 6.965, -12.572], [4.849, 6.962, -12.568], [2.08, 4.165, -12.515], [6.24, 5.736, -10.293], [6.237, 2.599, -10.295], [2.084, 5.731, -10.108], [2.084, 2.595, -10.111], [8.276, 6.208, -8.614], [8.276, 2.12, -8.618], [4.201, 6.204, -8.612], [4.201, 2.118, -8.615], [-0.008, 0.01, -7.301], [-0.012, 4.162, -7.215], [4.168, 8.318, -7.3], [4.174, 4.16, -7.212], [6.236, 0.001, -5.926], [6.237, 4.156, -5.874], [2.08, 0.001, -5.945], [2.081, 4.156, -5.899], [6.233, 6.233, -4.298], [6.233, 2.078, -4.298], [2.078, 6.233, -4.298], [2.078, 2.078, -4.298], [0.0, 6.233, -2.695], [0.0, 2.078, -2.695], [4.156, 6.233, -2.695], [4.156, 2.078, -2.695], [0.0, 0.0, -1.348], [0.0, 4.156, -1.348], [4.156, 8.311, -1.348], [4.156, 4.156, -1.348], [6.233, 0.0, 0.0], [6.233, 4.156, 0.0], [2.078, 0.0, 0.0], [2.078, 4.156, 0.0], [6.233, 6.233, 1.603], [6.233, 2.078, 1.603], [2.078, 6.233, 1.603], [2.078, 2.078, 1.603], [0.0, 6.233, 3.206], [0.0, 2.078, 3.206], [4.156, 6.233, 3.206], [4.156, 2.078, 3.206], [0.0, 0.0, 4.554], [0.0, 4.156, 4.554], [4.156, 8.311, 4.554], [4.156, 4.156, 4.554], [6.223, -0.001, 5.908], [6.223, 4.145, 5.907], [2.087, -0.001, 5.907], [2.087, 4.144, 5.906], [2.1, 6.227, 7.494], [6.204, 6.227, 7.495], [2.093, 2.072, 7.516], [6.21, 2.072, 7.517], [-0.002, 6.224, 9.049], [-0.002, 2.07, 9.094], [4.153, 6.221, 9.16], [4.152, 2.067, 9.185], [8.308, 8.281, 10.393], [8.307, 4.168, 10.396], [4.151, 8.288, 10.532], [4.151, 4.154, 10.534], [2.018, 8.259, 11.854], [6.285, 8.259, 11.854], [2.018, 4.17, 11.857], [6.284, 4.169, 11.857], [1.427, 2.057, 13.056], [6.87, 2.056, 13.056], [6.869, 6.214, 13.261], [1.427, 6.214, 13.26], [5.512, 7.588, 15.295], [8.299, 7.627, 15.335], [2.777, 7.582, 15.296], [8.297, 4.805, 15.339], [2.773, 4.835, 15.298], [5.511, 4.841, 15.302], [8.298, 2.063, 15.322], [5.513, 2.058, 15.379], [2.77, 2.051, 15.38], [1.377, 6.218, 17.357], [1.38, 3.448, 17.361], [1.38, 0.675, 17.361], [6.91, 6.22, 17.357], [6.908, 3.45, 17.362], [6.908, 0.679, 17.36], [4.143, 6.217, 17.344], [4.144, 3.454, 17.391], [4.145, 0.67, 17.392], [8.303, 4.835, 19.424], [8.302, 2.063, 19.397], [8.3, 7.597, 19.419], [5.534, 4.834, 19.423], [5.531, 2.063, 19.426], [5.534, 7.601, 19.418], [2.76, 4.834, 19.419], [2.76, 2.064, 19.423], [2.76, 7.601, 19.415], [6.918, 3.446, 21.462], [6.917, 0.682, 21.465], [6.917, 6.213, 21.463], [4.15, 3.449, 21.465], [4.149, 0.681, 21.47], [4.149, 6.214, 21.471], [1.377, 3.449, 21.486], [1.376, 0.683, 21.454], [1.377, 6.216, 21.453]]}, "structure_relaxed_in_r2scan": {"lattice_angstrom": [[8.311, 0.0, 0.0], [0.0, 8.311, 0.0], [-0.661, -0.691, 37.93]], "species": ["Al", "Al", "Al", "Al", "Al", "Al", "Al", "Al", "Al", "Al", "Al", "Al", "Al", "Al", "Al", "Al", "Al", "Al", "In", "In", "In", "In", "As", "As", "As", "As", "Al", "Al", "Al", "Al", "As", "As", "As", "As", "In", "In", "In", "In", "As", "As", "As", "As", "Al", "Al", "Al", "Al", "As", "As", "As", "As", "In", "In", "In", "In", "As", "As", "As", "As", "Al", "Al", "Al", "Al", "As", "As", "As", "As", "In", "In", "In", "In", "As", "As", "As", "As", "Al", "Al", "Al", "Al", "As", "As", "As", "As", "Al", "Al", "Al", "Al", "Al", "Al", "Al", "Al", "Al", "Al", "Al", "Al", "Al", "Al", "Al", "Al", "Al", "Al", "Al", "Al", "Al", "Al", "Al", "Al", "Al", "Al", "Al", "Al", "Al", "Al", "Al", "Al", "Al", "Al", "Al", "Al", "Al", "Al", "Al", "Al"], "cartesian_positions_angstrom": [[0.672, -0.002, -14.613], [3.446, -0.0, -14.616], [6.221, 0.001, -14.588], [3.431, 2.77, -14.584], [0.678, 2.767, -14.574], [0.682, 5.542, -14.575], [3.437, 5.539, -14.583], [6.216, 2.768, -14.576], [6.22, 5.54, -14.574], [2.067, 1.347, -12.598], [2.066, 6.955, -12.614], [4.798, 4.148, -12.567], [7.633, 4.158, -12.544], [7.619, 1.359, -12.589], [4.82, 1.37, -12.595], [7.614, 6.95, -12.614], [4.824, 6.947, -12.606], [2.063, 4.164, -12.473], [6.261, 5.755, -10.329], [6.256, 2.553, -10.338], [2.09, 5.768, -10.121], [2.1, 2.536, -10.137], [8.282, 6.214, -8.618], [8.286, 2.126, -8.629], [4.22, 6.208, -8.636], [4.221, 2.126, -8.633], [0.004, 0.012, -7.299], [-0.0, 4.167, -7.228], [4.179, 8.32, -7.304], [4.181, 4.167, -7.23], [6.244, 0.004, -5.92], [6.243, 4.157, -5.871], [2.09, 0.003, -5.936], [2.09, 4.158, -5.891], [6.233, 6.233, -4.298], [6.233, 2.078, -4.298], [2.078, 6.233, -4.298], [2.078, 2.078, -4.298], [0.0, 6.233, -2.695], [0.0, 2.078, -2.695], [4.156, 6.233, -2.695], [4.156, 2.078, -2.695], [0.0, 0.0, -1.348], [0.0, 4.156, -1.348], [4.156, 8.311, -1.348], [4.156, 4.156, -1.348], [6.233, 0.0, 0.0], [6.233, 4.156, 0.0], [2.078, 0.0, 0.0], [2.078, 4.156, 0.0], [6.233, 6.233, 1.603], [6.233, 2.078, 1.603], [2.078, 6.233, 1.603], [2.078, 2.078, 1.603], [0.0, 6.233, 3.206], [0.0, 2.078, 3.206], [4.156, 6.233, 3.206], [4.156, 2.078, 3.206], [0.0, 0.0, 4.554], [0.0, 4.156, 4.554], [4.156, 8.311, 4.554], [4.156, 4.156, 4.554], [6.222, -0.001, 5.911], [6.222, 4.142, 5.91], [2.086, -0.001, 5.91], [2.086, 4.141, 5.91], [2.099, 6.224, 7.501], [6.197, 6.224, 7.503], [2.094, 2.068, 7.527], [6.204, 2.07, 7.528], [-0.008, 6.214, 9.042], [-0.008, 2.06, 9.088], [4.146, 6.215, 9.159], [4.147, 2.059, 9.188], [8.3, 8.268, 10.401], [8.302, 4.158, 10.406], [4.145, 8.277, 10.545], [4.143, 4.148, 10.545], [1.998, 8.241, 11.861], [6.288, 8.24, 11.863], [2.0, 4.172, 11.868], [6.282, 4.171, 11.859], [1.456, 2.047, 13.088], [6.83, 2.052, 13.081], [6.824, 6.203, 13.323], [1.462, 6.211, 13.327], [5.53, 7.594, 15.407], [8.313, 7.638, 15.371], [2.758, 7.597, 15.388], [8.303, 4.823, 15.361], [2.768, 4.85, 15.378], [5.531, 4.853, 15.404], [8.297, 2.071, 15.332], [5.522, 2.057, 15.402], [2.769, 2.059, 15.392], [1.373, 6.227, 17.414], [1.38, 3.449, 17.396], [1.375, 0.691, 17.411], [6.928, 6.22, 17.413], [6.916, 3.445, 17.401], [6.923, 0.69, 17.409], [4.146, 6.217, 17.398], [4.153, 3.454, 17.407], [4.148, 0.676, 17.418], [8.308, 4.837, 19.386], [8.316, 2.068, 19.378], [8.303, 7.608, 19.39], [5.535, 4.834, 19.366], [5.539, 2.075, 19.38], [5.538, 7.611, 19.365], [2.758, 4.835, 19.376], [2.761, 2.069, 19.385], [2.765, 7.61, 19.378], [6.932, 3.458, 21.399], [6.936, 0.702, 21.386], [6.936, 6.228, 21.406], [4.162, 3.467, 21.391], [4.159, 0.695, 21.386], [4.159, 6.224, 21.396], [1.387, 3.452, 21.397], [1.39, 0.699, 21.379], [1.384, 6.228, 21.391]]}}, {"contact_face": "(111)", "contact_strains_percent": [2.0, -1.9], "area_angstrom2": 103.6, "formula": "Al106As48In23", "electron_barrier_eV": 0.54, "hole_barrier_eV": 0.82, "interface_energy_J_per_m2": 0.76, "k_mesh": [4, 2, 1], "largest_force_eV_per_angstrom": 0.037, "relaxation_settled": true, "thickest_mixed_layer_angstrom": 0.0, "contact_atoms": 81, "contact_atoms_over_3.6_angstrom_from_the_semiconductors": 60, "structure_from_the_learned_potential": {"lattice_angstrom": [[-8.311, 0.0, 0.0], [-4.156, -12.467, 0.0], [2.246, 2.712, 37.227]], "species": ["Al", "Al", "Al", "Al", "Al", "Al", "Al", "Al", "Al", "Al", "Al", "Al", "Al", "Al", "Al", "Al", "Al", "Al", "Al", "Al", "Al", "Al", "Al", "Al", "Al", "Al", "Al", "Al", "Al", "Al", "In", "In", "In", "In", "In", "Al", "As", "As", "As", "As", "As", "As", "Al", "Al", "Al", "Al", "Al", "Al", "As", "As", "As", "As", "As", "As", "In", "In", "In", "In", "In", "In", "As", "As", "As", "As", "As", "As", "Al", "Al", "Al", "Al", "Al", "Al", "As", "As", "As", "As", "As", "As", "In", "In", "In", "In", "In", "In", "As", "As", "As", "As", "As", "As", "Al", "Al", "Al", "Al", "Al", "Al", "As", "As", "As", "As", "As", "As", "In", "In", "In", "In", "In", "In", "As", "As", "As", "As", "As", "As", "Al", "Al", "Al", "Al", "Al", "Al", "As", "As", "As", "As", "As", "As", "Al", "Al", "Al", "Al", "Al", "Al", "Al", "Al", "Al", "Al", "Al", "Al", "Al", "Al", "Al", "Al", "Al", "Al", "Al", "Al", "Al", "Al", "Al", "Al", "Al", "Al", "Al", "Al", "Al", "Al", "Al", "Al", "Al", "Al", "Al", "Al", "Al", "Al", "Al", "Al", "Al", "Al", "Al", "Al", "Al", "Al", "Al", "Al", "Al", "Al", "Al"], "cartesian_positions_angstrom": [[-7.803, -12.444, -14.932], [-5.028, -12.449, -14.924], [-3.64, -4.964, -14.908], [-5.036, -7.467, -14.901], [-9.194, -4.973, -14.887], [-3.641, -9.95, -14.902], [-6.415, 0.008, -14.891], [-6.418, -4.993, -14.878], [-7.798, -7.467, -14.89], [-7.794, -2.477, -14.878], [-9.191, -9.94, -14.881], [-5.036, -2.468, -14.873], [-6.414, -9.96, -14.873], [-10.564, -7.445, -14.842], [-2.254, -2.461, -14.835], [-3.661, -8.301, -12.61], [-7.825, -0.801, -12.603], [-10.58, -10.858, -12.598], [-3.657, -3.342, -12.596], [-5.015, -5.821, -12.599], [-7.817, -10.775, -12.597], [-5.019, -10.804, -12.596], [-2.273, -0.724, -12.584], [-7.818, -5.83, -12.575], [-5.002, -0.782, -12.585], [-6.419, -3.421, -12.566], [-9.164, -3.371, -12.566], [-2.276, -5.789, -12.516], [-6.43, -8.32, -12.542], [-9.189, -8.278, -12.519], [-2.084, -2.231, -10.254], [-6.246, -1.903, -10.252], [-10.393, -9.629, -10.126], [-6.233, -6.769, -10.132], [-6.242, -9.864, -10.128], [-10.357, -6.768, -10.081], [-4.052, -6.271, -8.664], [-8.39, -6.25, -8.65], [-4.163, -2.088, -8.618], [-8.337, -10.368, -8.603], [-8.315, -2.059, -8.61], [-4.136, -10.35, -8.598], [-8.311, -8.305, -7.224], [-8.305, -4.164, -7.279], [-4.149, -8.298, -7.215], [-4.152, -4.188, -7.285], [-4.148, 0.008, -7.271], [-0.001, 0.026, -7.264], [-10.383, -8.311, -5.885], [-2.075, -4.155, -5.926], [-6.232, -8.302, -5.893], [-6.228, -4.169, -5.929], [-10.384, -12.469, -5.921], [-6.232, -12.461, -5.916], [-10.389, -10.389, -4.298], [-2.078, -6.233, -4.298], [-6.233, -10.389, -4.298], [-6.233, -6.233, -4.298], [-6.233, -2.078, -4.298], [-2.078, -2.078, -4.298], [-8.311, -10.389, -2.695], [-8.311, -6.233, -2.695], [-4.156, -10.389, -2.695], [-4.156, -6.233, -2.695], [-4.156, -2.078, -2.695], [-8.311, -2.078, -2.695], [-8.311, -8.311, -1.348], [-8.311, -4.156, -1.348], [-4.156, -8.311, -1.348], [-4.156, -4.156, -1.348], [-4.156, 0.0, -1.348], [0.0, 0.0, -1.348], [-10.389, -8.311, 0.0], [-2.078, -4.156, 0.0], [-6.233, -8.311, 0.0], [-6.233, -4.156, 0.0], [-10.389, -12.467, 0.0], [-6.233, -12.467, 0.0], [-10.389, -10.389, 1.603], [-2.078, -6.233, 1.603], [-6.233, -10.389, 1.603], [-6.233, -6.233, 1.603], [-6.233, -2.078, 1.603], [-2.078, -2.078, 1.603], [-8.311, -10.389, 3.206], [-8.311, -6.233, 3.206], [-4.156, -10.389, 3.206], [-4.156, -6.233, 3.206], [-4.156, -2.078, 3.206], [-8.311, -2.078, 3.206], [-8.311, -8.311, 4.554], [-8.311, -4.156, 4.554], [-4.156, -8.311, 4.554], [-4.156, -4.156, 4.554], [-4.156, 0.0, 4.554], [0.0, 0.0, 4.554], [-10.39, -8.317, 5.906], [-2.076, -4.149, 5.907], [-6.234, -8.316, 5.907], [-6.236, -4.148, 5.908], [-10.392, -12.486, 5.908], [-6.231, -12.486, 5.908], [-6.241, -10.404, 7.493], [-10.391, -10.405, 7.493], [-2.088, -6.23, 7.493], [-6.233, -6.229, 7.494], [-6.257, -2.085, 7.532], [-2.062, -2.085, 7.532], [-4.158, -2.092, 9.11], [-8.315, -6.164, 9.1], [-8.315, -10.351, 9.103], [-4.159, -10.474, 9.105], [-4.158, -6.289, 9.105], [-8.314, -2.09, 9.209], [-8.315, -12.45, 10.412], [-4.159, -4.196, 10.426], [-8.315, -8.233, 10.409], [-4.16, -8.404, 10.415], [-8.316, -0.011, 10.556], [-8.316, -4.17, 10.563], [-10.39, -8.33, 11.781], [-6.241, -8.33, 11.781], [-10.33, -12.458, 11.885], [-6.302, -12.458, 11.885], [-6.177, -4.204, 11.897], [-2.143, -4.204, 11.899], [-2.754, -2.091, 13.109], [-5.573, -2.09, 13.11], [-5.566, -6.337, 13.125], [-2.759, -6.337, 13.126], [-6.895, -10.335, 13.121], [-9.738, -10.334, 13.123], [-4.169, -7.185, 15.34], [-8.321, -9.65, 15.352], [-4.169, -2.198, 15.391], [-6.962, -7.159, 15.388], [-9.686, -7.16, 15.386], [-6.964, -2.204, 15.407], [-1.374, -2.207, 15.407], [-5.533, -9.672, 15.38], [-11.113, -9.672, 15.38], [-9.71, -12.18, 15.44], [-6.935, -12.183, 15.442], [-5.56, -4.654, 15.447], [-2.778, -4.657, 15.447], [-4.166, -12.182, 15.501], [-8.323, -4.678, 15.508], [-5.555, -3.03, 17.738], [-8.324, -3.046, 17.781], [-6.928, -5.548, 17.737], [-2.782, -3.031, 17.739], [-9.717, -5.55, 17.735], [-8.324, -8.032, 17.751], [-4.168, -5.547, 17.695], [-2.782, -8.031, 17.69], [-9.707, -10.514, 17.691], [-5.554, -8.03, 17.692], [-4.167, -10.518, 17.735], [-6.932, -0.566, 17.744], [-6.94, -10.513, 17.692], [-1.403, -0.568, 17.744], [-4.168, -0.55, 17.748], [-6.937, -3.898, 20.045], [-1.4, -3.903, 20.042], [-8.323, -6.385, 20.038], [-4.171, -3.908, 20.041], [-2.786, -6.395, 20.012], [-9.712, -8.882, 20.018], [-5.55, -6.392, 20.012], [-4.168, -8.868, 20.04], [-11.089, -11.371, 20.022], [-6.937, -8.874, 20.026], [-5.557, -11.369, 20.018], [-8.322, -1.38, 20.059], [-8.322, -11.379, 20.034], [-2.784, -1.401, 20.048], [-5.553, -1.402, 20.045]]}, "structure_relaxed_in_r2scan": {"lattice_angstrom": [[-8.311, 0.0, 0.0], [-4.156, -12.467, 0.0], [2.201, 2.693, 37.24]], "species": ["Al", "Al", "Al", "Al", "Al", "Al", "Al", "Al", "Al", "Al", "Al", "Al", "Al", "Al", "Al", "Al", "Al", "Al", "Al", "Al", "Al", "Al", "Al", "Al", "Al", "Al", "Al", "Al", "Al", "Al", "In", "In", "In", "In", "In", "Al", "As", "As", "As", "As", "As", "As", "Al", "Al", "Al", "Al", "Al", "Al", "As", "As", "As", "As", "As", "As", "In", "In", "In", "In", "In", "In", "As", "As", "As", "As", "As", "As", "Al", "Al", "Al", "Al", "Al", "Al", "As", "As", "As", "As", "As", "As", "In", "In", "In", "In", "In", "In", "As", "As", "As", "As", "As", "As", "Al", "Al", "Al", "Al", "Al", "Al", "As", "As", "As", "As", "As", "As", "In", "In", "In", "In", "In", "In", "As", "As", "As", "As", "As", "As", "Al", "Al", "Al", "Al", "Al", "Al", "As", "As", "As", "As", "As", "As", "Al", "Al", "Al", "Al", "Al", "Al", "Al", "Al", "Al", "Al", "Al", "Al", "Al", "Al", "Al", "Al", "Al", "Al", "Al", "Al", "Al", "Al", "Al", "Al", "Al", "Al", "Al", "Al", "Al", "Al", "Al", "Al", "Al", "Al", "Al", "Al", "Al", "Al", "Al", "Al", "Al", "Al", "Al", "Al", "Al", "Al", "Al", "Al", "Al", "Al", "Al"], "cartesian_positions_angstrom": [[-7.788, -12.407, -14.952], [-5.011, -12.431, -14.94], [-3.634, -4.954, -14.917], [-5.025, -7.445, -14.917], [-9.181, -4.958, -14.905], [-3.634, -9.919, -14.947], [-6.402, 0.034, -14.911], [-6.41, -4.986, -14.886], [-7.785, -7.447, -14.912], [-7.796, -2.467, -14.914], [-9.185, -9.912, -14.921], [-5.036, -2.469, -14.901], [-6.406, -9.933, -14.897], [-10.558, -7.438, -14.858], [-2.253, -2.45, -14.847], [-3.65, -8.288, -12.6], [-7.806, -0.809, -12.581], [-10.57, -10.82, -12.627], [-3.656, -3.318, -12.57], [-4.999, -5.799, -12.606], [-7.815, -10.78, -12.611], [-5.004, -10.809, -12.635], [-2.26, -0.736, -12.59], [-7.807, -5.81, -12.59], [-5.007, -0.783, -12.587], [-6.422, -3.402, -12.599], [-9.174, -3.349, -12.573], [-2.255, -5.78, -12.522], [-6.42, -8.306, -12.54], [-9.184, -8.278, -12.528], [-2.101, -2.134, -10.221], [-6.258, -1.918, -10.242], [-10.394, -9.657, -10.105], [-6.248, -6.731, -10.141], [-6.253, -9.897, -10.146], [-10.376, -6.775, -10.097], [-4.064, -6.293, -8.656], [-8.404, -6.279, -8.64], [-4.183, -2.096, -8.596], [-8.334, -10.386, -8.589], [-8.322, -2.089, -8.596], [-4.154, -10.375, -8.598], [-8.316, -8.322, -7.218], [-8.316, -4.19, -7.274], [-4.157, -8.32, -7.219], [-4.158, -4.201, -7.282], [-4.158, -0.007, -7.256], [-0.006, 0.003, -7.26], [-10.392, -8.314, -5.872], [-2.083, -4.16, -5.914], [-6.236, -8.304, -5.879], [-6.235, -4.173, -5.919], [-10.393, -12.468, -5.905], [-6.236, -12.464, -5.904], [-10.389, -10.389, -4.298], [-2.078, -6.233, -4.298], [-6.233, -10.389, -4.298], [-6.233, -6.233, -4.298], [-6.233, -2.078, -4.298], [-2.078, -2.078, -4.298], [-8.311, -10.389, -2.695], [-8.311, -6.233, -2.695], [-4.156, -10.389, -2.695], [-4.156, -6.233, -2.695], [-4.156, -2.078, -2.695], [-8.311, -2.078, -2.695], [-8.311, -8.311, -1.348], [-8.311, -4.156, -1.348], [-4.156, -8.311, -1.348], [-4.156, -4.156, -1.348], [-4.156, 0.0, -1.348], [0.0, 0.0, -1.348], [-10.389, -8.311, 0.0], [-2.078, -4.156, 0.0], [-6.233, -8.311, 0.0], [-6.233, -4.156, 0.0], [-10.389, -12.467, 0.0], [-6.233, -12.467, 0.0], [-10.389, -10.389, 1.603], [-2.078, -6.233, 1.603], [-6.233, -10.389, 1.603], [-6.233, -6.233, 1.603], [-6.233, -2.078, 1.603], [-2.078, -2.078, 1.603], [-8.311, -10.389, 3.206], [-8.311, -6.233, 3.206], [-4.156, -10.389, 3.206], [-4.156, -6.233, 3.206], [-4.156, -2.078, 3.206], [-8.311, -2.078, 3.206], [-8.311, -8.311, 4.554], [-8.311, -4.156, 4.554], [-4.156, -8.311, 4.554], [-4.156, -4.156, 4.554], [-4.156, 0.0, 4.554], [0.0, 0.0, 4.554], [-10.389, -8.313, 5.905], [-2.076, -4.147, 5.907], [-6.233, -8.312, 5.905], [-6.236, -4.148, 5.906], [-10.391, -12.482, 5.907], [-6.231, -12.482, 5.907], [-6.238, -10.399, 7.495], [-10.384, -10.399, 7.495], [-2.084, -6.228, 7.499], [-6.228, -6.228, 7.499], [-6.252, -2.083, 7.53], [-2.058, -2.082, 7.531], [-4.156, -2.088, 9.096], [-8.312, -6.166, 9.093], [-8.31, -10.341, 9.092], [-4.156, -10.462, 9.09], [-4.156, -6.288, 9.1], [-8.309, -2.085, 9.19], [-8.309, -12.442, 10.399], [-4.154, -4.192, 10.418], [-8.309, -8.227, 10.421], [-4.156, -8.403, 10.424], [-8.308, -0.003, 10.539], [-8.309, -4.162, 10.552], [-10.386, -8.319, 11.781], [-6.235, -8.32, 11.787], [-10.32, -12.443, 11.861], [-6.296, -12.449, 11.859], [-6.168, -4.186, 11.882], [-2.137, -4.187, 11.878], [-2.741, -2.073, 13.112], [-5.57, -2.069, 13.116], [-5.566, -6.308, 13.126], [-2.737, -6.311, 13.125], [-6.878, -10.343, 13.122], [-9.741, -10.334, 13.122], [-4.154, -7.177, 15.335], [-8.316, -9.671, 15.36], [-4.153, -2.202, 15.407], [-6.943, -7.144, 15.387], [-9.671, -7.154, 15.374], [-6.953, -2.182, 15.428], [-1.358, -2.194, 15.432], [-5.535, -9.686, 15.408], [-11.1, -9.679, 15.4], [-9.711, -12.178, 15.437], [-6.924, -12.186, 15.445], [-5.554, -4.639, 15.47], [-2.762, -4.647, 15.47], [-4.164, -12.176, 15.479], [-8.321, -4.654, 15.482], [-5.548, -3.04, 17.75], [-8.331, -3.049, 17.793], [-6.937, -5.546, 17.742], [-2.796, -3.041, 17.757], [-9.717, -5.563, 17.744], [-8.334, -8.04, 17.75], [-4.163, -5.553, 17.717], [-2.786, -8.041, 17.704], [-9.711, -10.53, 17.718], [-5.556, -8.03, 17.702], [-4.17, -10.524, 17.745], [-6.933, -0.571, 17.754], [-6.946, -10.526, 17.72], [-1.41, -0.582, 17.757], [-4.167, -0.571, 17.753], [-6.956, -3.9, 20.039], [-1.404, -3.904, 20.047], [-8.33, -6.389, 20.046], [-4.178, -3.902, 20.038], [-2.793, -6.397, 20.014], [-9.725, -8.888, 20.022], [-5.562, -6.389, 20.006], [-4.181, -8.882, 20.037], [-11.107, -11.378, 20.022], [-6.953, -8.884, 20.024], [-5.566, -11.371, 20.024], [-8.338, -1.408, 20.068], [-8.337, -11.381, 20.042], [-2.794, -1.418, 20.054], [-5.572, -1.41, 20.049]]}}, {"contact_face": "(110)", "contact_strains_percent": [4.1, -1.9], "area_angstrom2": 69.1, "formula": "Al66As32In22", "electron_barrier_eV": 0.79, "hole_barrier_eV": 0.57, "interface_energy_J_per_m2": 0.96, "k_mesh": [4, 2, 1], "largest_force_eV_per_angstrom": 0.07, "relaxation_settled": true, "thickest_mixed_layer_angstrom": 0.0, "contact_atoms": 50, "contact_atoms_over_3.6_angstrom_from_the_semiconductors": 30, "structure_from_the_learned_potential": {"lattice_angstrom": [[4.156, 4.156, 0.0], [-8.311, 8.311, 0.0], [4.473, -2.333, 38.88]], "species": ["Al", "Al", "Al", "Al", "Al", "Al", "Al", "Al", "Al", "Al", "Al", "Al", "Al", "Al", "Al", "Al", "In", "In", "In", "In", "In", "In", "Al", "As", "As", "As", "As", "Al", "Al", "Al", "Al", "As", "As", "As", "As", "In", "In", "In", "In", "As", "As", "As", "As", "Al", "Al", "Al", "Al", "As", "As", "As", "As", "In", "In", "In", "In", "As", "As", "As", "As", "Al", "Al", "Al", "Al", "As", "As", "As", "As", "In", "In", "In", "In", "As", "As", "As", "As", "Al", "Al", "Al", "Al", "As", "As", "As", "As", "In", "In", "In", "In", "Al", "Al", "Al", "Al", "Al", "Al", "Al", "Al", "Al", "Al", "Al", "Al", "Al", "Al", "Al", "Al", "Al", "Al", "Al", "Al", "Al", "Al", "Al", "Al", "Al", "Al", "Al", "Al", "Al", "Al", "Al", "Al", "Al"], "cartesian_positions_angstrom": [[1.766, 2.327, -15.618], [-1.713, 9.946, -15.603], [3.83, 4.412, -15.564], [-1.048, 5.097, -15.563], [1.097, 7.15, -15.551], [-3.779, 7.853, -15.536], [1.334, 4.713, -14.169], [-6.237, 8.267, -14.176], [-1.279, 7.515, -14.137], [-4.143, 10.314, -14.14], [-0.614, 2.686, -14.119], [-3.459, 5.371, -14.12], [-1.708, 10.01, -12.87], [3.666, 4.441, -12.778], [1.792, 2.387, -12.759], [1.171, 7.023, -12.73], [-3.649, 7.832, -12.412], [-1.123, 5.089, -12.347], [-6.509, 8.303, -11.156], [2.084, 5.573, -10.379], [-2.059, 9.713, -10.054], [-2.038, 6.699, -10.042], [2.047, 2.631, -10.025], [0.006, 2.121, -8.725], [-4.254, 10.406, -8.659], [0.12, 6.241, -8.596], [-4.149, 6.208, -8.528], [0.066, 8.29, -7.203], [-4.225, 8.329, -7.243], [0.022, 0.051, -7.308], [-0.015, 4.157, -7.278], [-2.088, 8.313, -5.931], [-6.269, 8.314, -5.89], [2.09, 4.156, -5.941], [-2.038, 4.153, -5.868], [-2.078, 6.233, -4.298], [-6.233, 6.233, -4.298], [2.078, 2.078, -4.298], [2.078, 6.233, -4.298], [0.0, 6.233, -2.695], [-4.156, 6.233, -2.695], [-4.156, 10.389, -2.695], [0.0, 2.078, -2.695], [0.0, 8.311, -1.348], [-4.156, 8.311, -1.348], [0.0, 0.0, -1.348], [0.0, 4.156, -1.348], [-2.078, 8.311, 0.0], [-6.233, 8.311, 0.0], [2.078, 4.156, 0.0], [-2.078, 4.156, 0.0], [-2.078, 6.233, 1.603], [-6.233, 6.233, 1.603], [2.078, 2.078, 1.603], [2.078, 6.233, 1.603], [0.0, 6.233, 3.206], [-4.156, 6.233, 3.206], [-4.156, 10.389, 3.206], [0.0, 2.078, 3.206], [0.0, 8.311, 4.554], [-4.156, 8.311, 4.554], [0.0, 0.0, 4.554], [0.0, 4.156, 4.554], [-2.078, 8.305, 5.895], [-6.232, 8.296, 5.904], [2.078, 4.15, 5.909], [-2.08, 4.158, 5.904], [-2.1, 6.239, 7.51], [-6.22, 6.215, 7.511], [-6.237, 10.373, 7.509], [-2.081, 2.08, 7.509], [-0.022, 6.281, 9.104], [-4.14, 10.323, 9.106], [-0.002, 2.068, 9.111], [-4.158, 6.224, 9.158], [-4.149, 12.407, 10.411], [-0.013, 4.196, 10.41], [-4.154, 8.286, 10.526], [-4.164, 4.16, 10.526], [2.074, 4.139, 11.706], [-6.27, 8.322, 11.833], [-2.048, 4.108, 11.831], [-2.081, 8.295, 11.926], [1.456, 2.134, 13.334], [-1.465, 1.983, 13.337], [-1.863, 6.148, 13.466], [-2.305, 10.435, 13.469], [-4.704, 11.0, 14.993], [0.532, 5.592, 14.992], [-4.163, 6.221, 15.083], [-1.016, 1.051, 16.146], [1.01, 3.075, 16.148], [0.331, 7.967, 16.348], [-4.497, 8.627, 16.351], [-2.405, 10.701, 16.376], [-1.76, 5.899, 16.374], [-6.95, 8.998, 17.615], [-1.37, 3.446, 17.606], [-2.083, 8.301, 17.683], [-4.902, 11.108, 17.676], [0.742, 5.488, 17.676], [-4.156, 6.22, 17.796], [-2.454, 10.743, 19.136], [0.356, 7.925, 19.1], [3.125, 5.179, 19.065], [-4.52, 8.672, 19.105], [-1.706, 5.861, 19.135], [1.024, 3.109, 19.066], [-2.079, 8.305, 20.473], [0.723, 5.515, 20.522], [-4.88, 11.083, 20.515], [-4.16, 6.223, 20.542], [-1.393, 3.443, 20.467], [-6.928, 9.003, 20.49], [-1.724, 5.873, 21.909], [1.016, 3.099, 21.923], [-4.502, 8.652, 21.931], [0.346, 7.95, 21.922], [3.135, 5.189, 21.923], [-2.442, 10.736, 21.92]]}, "structure_relaxed_in_r2scan": {"lattice_angstrom": [[4.156, 4.156, 0.0], [-8.311, 8.311, 0.0], [4.446, -2.352, 38.913]], "species": ["Al", "Al", "Al", "Al", "Al", "Al", "Al", "Al", "Al", "Al", "Al", "Al", "Al", "Al", "Al", "Al", "In", "In", "In", "In", "In", "In", "Al", "As", "As", "As", "As", "Al", "Al", "Al", "Al", "As", "As", "As", "As", "In", "In", "In", "In", "As", "As", "As", "As", "Al", "Al", "Al", "Al", "As", "As", "As", "As", "In", "In", "In", "In", "As", "As", "As", "As", "Al", "Al", "Al", "Al", "As", "As", "As", "As", "In", "In", "In", "In", "As", "As", "As", "As", "Al", "Al", "Al", "Al", "As", "As", "As", "As", "In", "In", "In", "In", "Al", "Al", "Al", "Al", "Al", "Al", "Al", "Al", "Al", "Al", "Al", "Al", "Al", "Al", "Al", "Al", "Al", "Al", "Al", "Al", "Al", "Al", "Al", "Al", "Al", "Al", "Al", "Al", "Al", "Al", "Al", "Al", "Al"], "cartesian_positions_angstrom": [[1.767, 2.34, -15.607], [-1.699, 9.948, -15.593], [3.839, 4.41, -15.562], [-1.032, 5.106, -15.524], [1.103, 7.166, -15.533], [-3.755, 7.855, -15.532], [1.333, 4.734, -14.125], [-6.203, 8.257, -14.139], [-1.27, 7.517, -14.095], [-4.132, 10.302, -14.097], [-0.637, 2.675, -14.092], [-3.442, 5.4, -14.1], [-1.668, 9.984, -12.835], [3.685, 4.431, -12.763], [1.736, 2.398, -12.749], [1.142, 7.061, -12.677], [-3.647, 7.837, -12.423], [-1.076, 5.069, -12.356], [-6.458, 8.31, -11.147], [2.065, 5.625, -10.35], [-2.072, 9.706, -10.073], [-2.037, 6.646, -10.064], [2.046, 2.675, -10.038], [0.01, 2.12, -8.72], [-4.258, 10.396, -8.662], [0.104, 6.238, -8.569], [-4.155, 6.187, -8.541], [0.047, 8.284, -7.194], [-4.236, 8.318, -7.257], [0.028, 0.043, -7.314], [-0.023, 4.147, -7.269], [-2.105, 8.312, -5.93], [-6.269, 8.311, -5.887], [2.091, 4.155, -5.937], [-2.05, 4.152, -5.863], [-2.078, 6.233, -4.298], [-6.233, 6.233, -4.298], [2.078, 2.078, -4.298], [2.078, 6.233, -4.298], [0.0, 6.233, -2.695], [-4.156, 6.233, -2.695], [-4.156, 10.389, -2.695], [0.0, 2.078, -2.695], [0.0, 8.311, -1.348], [-4.156, 8.311, -1.348], [0.0, 0.0, -1.348], [0.0, 4.156, -1.348], [-2.078, 8.311, 0.0], [-6.233, 8.311, 0.0], [2.078, 4.156, 0.0], [-2.078, 4.156, 0.0], [-2.078, 6.233, 1.603], [-6.233, 6.233, 1.603], [2.078, 2.078, 1.603], [2.078, 6.233, 1.603], [0.0, 6.233, 3.206], [-4.156, 6.233, 3.206], [-4.156, 10.389, 3.206], [0.0, 2.078, 3.206], [0.0, 8.311, 4.554], [-4.156, 8.311, 4.554], [0.0, 0.0, 4.554], [0.0, 4.156, 4.554], [-2.078, 8.31, 5.895], [-6.232, 8.301, 5.902], [2.077, 4.154, 5.908], [-2.08, 4.163, 5.902], [-2.098, 6.242, 7.506], [-6.218, 6.22, 7.506], [-6.238, 10.377, 7.505], [-2.084, 2.085, 7.504], [-0.023, 6.287, 9.095], [-4.141, 10.329, 9.092], [-0.007, 2.073, 9.099], [-4.158, 6.231, 9.144], [-4.156, 12.413, 10.399], [-0.018, 4.2, 10.401], [-4.148, 8.294, 10.511], [-4.174, 4.17, 10.512], [2.067, 4.148, 11.692], [-6.27, 8.338, 11.802], [-2.058, 4.122, 11.811], [-2.082, 8.31, 11.928], [1.454, 2.136, 13.323], [-1.471, 2.002, 13.318], [-1.857, 6.153, 13.466], [-2.326, 10.471, 13.461], [-4.715, 11.055, 14.984], [0.551, 5.547, 14.988], [-4.164, 6.233, 15.072], [-0.999, 1.078, 16.134], [0.988, 3.054, 16.14], [0.32, 7.957, 16.305], [-4.485, 8.662, 16.304], [-2.4, 10.685, 16.344], [-1.766, 5.904, 16.342], [-6.928, 8.987, 17.591], [-1.39, 3.449, 17.58], [-2.085, 8.3, 17.648], [-4.862, 11.09, 17.676], [0.705, 5.518, 17.671], [-4.162, 6.228, 17.769], [-2.437, 10.733, 19.122], [0.342, 7.942, 19.102], [3.131, 5.178, 19.031], [-4.513, 8.668, 19.092], [-1.718, 5.864, 19.126], [1.015, 3.097, 19.028], [-2.096, 8.306, 20.47], [0.721, 5.511, 20.529], [-4.884, 11.081, 20.524], [-4.167, 6.225, 20.568], [-1.404, 3.431, 20.471], [-6.925, 8.999, 20.484], [-1.72, 5.865, 21.97], [1.015, 3.094, 21.981], [-4.518, 8.654, 21.996], [0.329, 7.938, 21.993], [3.119, 5.172, 21.99], [-2.462, 10.73, 21.987]]}}, {"contact_face": "(110)", "contact_strains_percent": [4.1, -1.9], "area_angstrom2": 69.1, "formula": "Al66As31In16", "electron_barrier_eV": 0.55, "hole_barrier_eV": 0.81, "interface_energy_J_per_m2": 1.0, "depth_of_the_deepest_atom_whose_bonding_differs_from_the_bulks_angstrom": 4.5, "k_mesh": [4, 4, 1], "largest_force_eV_per_angstrom": 0.073, "relaxation_settled": true, "thickest_mixed_layer_angstrom": 0.0, "contact_atoms": 50, "contact_atoms_over_3.6_angstrom_from_the_semiconductors": 32, "structure_from_the_learned_potential": {"lattice_angstrom": [[8.311, 0.0, 0.0], [0.0, 8.311, 0.0], [3.747, -3.742, 35.964]], "species": ["Al", "Al", "Al", "Al", "Al", "Al", "Al", "Al", "Al", "Al", "Al", "Al", "Al", "Al", "In", "In", "In", "In", "Al", "As", "As", "As", "Al", "Al", "Al", "Al", "Al", "Al", "As", "As", "As", "As", "In", "In", "In", "In", "As", "As", "As", "As", "Al", "Al", "Al", "Al", "As", "As", "As", "As", "In", "In", "In", "In", "As", "As", "As", "As", "Al", "Al", "Al", "Al", "As", "As", "As", "As", "In", "In", "In", "In", "As", "As", "As", "As", "Al", "Al", "Al", "Al", "As", "As", "As", "As", "Al", "Al", "Al", "Al", "Al", "Al", "Al", "Al", "Al", "Al", "Al", "Al", "Al", "Al", "Al", "Al", "Al", "Al", "Al", "Al", "Al", "Al", "Al", "Al", "Al", "Al", "Al", "Al", "Al", "Al", "Al", "Al", "Al"], "cartesian_positions_angstrom": [[2.486, 7.886, -14.244], [6.637, 5.1, -14.249], [2.478, 5.102, -14.247], [2.508, 2.359, -14.251], [6.679, 2.343, -14.265], [6.617, 7.91, -14.274], [4.488, 0.922, -12.822], [4.685, 3.64, -12.854], [0.398, 3.745, -12.83], [0.438, 1.038, -12.821], [0.366, 6.501, -12.858], [4.618, 6.45, -12.81], [2.351, 7.763, -11.536], [6.698, 8.04, -11.609], [6.852, 5.305, -10.867], [2.686, 4.821, -11.224], [1.855, 2.078, -10.377], [6.295, 2.394, -10.51], [4.487, 8.254, -10.123], [0.187, 6.258, -8.636], [8.201, 2.139, -8.599], [4.093, 2.096, -8.75], [-0.056, 0.033, -7.299], [0.032, 4.194, -7.235], [4.087, 8.374, -7.278], [4.16, 4.215, -7.371], [2.693, 6.394, -8.942], [5.34, 6.247, -8.624], [6.183, -0.016, -5.939], [6.227, 4.159, -5.931], [2.019, 0.01, -5.914], [2.126, 4.152, -5.924], [6.233, 6.233, -4.298], [6.233, 2.078, -4.298], [2.078, 6.233, -4.298], [2.078, 2.078, -4.298], [0.0, 6.233, -2.695], [0.0, 2.078, -2.695], [4.156, 6.233, -2.695], [4.156, 2.078, -2.695], [0.0, 0.0, -1.348], [0.0, 4.156, -1.348], [4.156, 8.311, -1.348], [4.156, 4.156, -1.348], [6.233, 0.0, 0.0], [6.233, 4.156, 0.0], [2.078, 0.0, 0.0], [2.078, 4.156, 0.0], [6.233, 6.233, 1.603], [6.233, 2.078, 1.603], [2.078, 6.233, 1.603], [2.078, 2.078, 1.603], [0.0, 6.233, 3.206], [0.0, 2.078, 3.206], [4.156, 6.233, 3.206], [4.156, 2.078, 3.206], [0.0, 0.0, 4.554], [0.0, 4.156, 4.554], [4.156, 8.311, 4.554], [4.156, 4.156, 4.554], [6.233, -0.006, 5.906], [6.234, 4.148, 5.91], [2.077, -0.006, 5.905], [2.077, 4.149, 5.91], [2.071, 2.069, 7.503], [2.072, 6.23, 7.503], [6.231, 2.068, 7.504], [6.231, 6.229, 7.504], [4.152, 6.223, 9.12], [4.152, 2.066, 9.12], [8.309, 6.226, 9.124], [8.309, 2.062, 9.126], [4.152, 8.3, 10.452], [8.307, 4.144, 10.462], [4.151, 4.144, 10.462], [8.308, 8.299, 10.468], [2.074, 4.131, 11.845], [6.228, 4.138, 11.844], [6.224, 8.295, 11.86], [2.081, 8.289, 11.86], [6.231, 2.049, 13.268], [2.061, 2.039, 13.272], [6.229, 6.229, 13.267], [2.065, 6.222, 13.268], [8.3, 8.291, 14.799], [4.146, 2.75, 14.813], [4.145, 5.53, 14.82], [8.299, 5.521, 14.814], [8.298, 2.755, 14.817], [2.095, 1.354, 16.047], [2.094, 6.925, 16.044], [6.199, 1.35, 16.048], [6.202, 6.921, 16.049], [6.219, 4.136, 16.143], [2.071, 4.14, 16.131], [4.145, 8.296, 17.451], [8.307, 8.297, 17.575], [4.146, 2.73, 17.525], [8.308, 2.733, 17.523], [4.149, 5.551, 17.536], [8.304, 5.547, 17.523], [2.075, 1.376, 18.909], [6.227, 1.377, 18.889], [2.078, 4.141, 18.9], [6.231, 4.14, 18.915], [2.072, 6.913, 18.888], [6.224, 6.912, 18.897], [8.31, 2.762, 20.342], [4.161, 2.758, 20.335], [8.305, 5.526, 20.317], [4.159, 5.515, 20.336], [8.302, 8.305, 20.334], [4.157, 8.298, 20.289]]}, "structure_relaxed_in_r2scan": {"lattice_angstrom": [[8.311, 0.0, 0.0], [0.0, 8.311, 0.0], [3.722, -3.743, 35.961]], "species": ["Al", "Al", "Al", "Al", "Al", "Al", "Al", "Al", "Al", "Al", "Al", "Al", "Al", "Al", "In", "In", "In", "In", "Al", "As", "As", "As", "Al", "Al", "Al", "Al", "Al", "Al", "As", "As", "As", "As", "In", "In", "In", "In", "As", "As", "As", "As", "Al", "Al", "Al", "Al", "As", "As", "As", "As", "In", "In", "In", "In", "As", "As", "As", "As", "Al", "Al", "Al", "Al", "As", "As", "As", "As", "In", "In", "In", "In", "As", "As", "As", "As", "Al", "Al", "Al", "Al", "As", "As", "As", "As", "Al", "Al", "Al", "Al", "Al", "Al", "Al", "Al", "Al", "Al", "Al", "Al", "Al", "Al", "Al", "Al", "Al", "Al", "Al", "Al", "Al", "Al", "Al", "Al", "Al", "Al", "Al", "Al", "Al", "Al", "Al", "Al", "Al"], "cartesian_positions_angstrom": [[2.517, 7.912, -14.293], [6.641, 5.092, -14.28], [2.498, 5.115, -14.292], [2.525, 2.368, -14.284], [6.674, 2.329, -14.302], [6.63, 7.907, -14.313], [4.505, 0.98, -12.806], [4.703, 3.678, -12.837], [0.406, 3.715, -12.866], [0.437, 1.039, -12.783], [0.404, 6.488, -12.859], [4.62, 6.481, -12.855], [2.393, 7.814, -11.574], [6.69, 8.021, -11.626], [6.823, 5.237, -10.993], [2.648, 4.853, -11.273], [1.869, 2.088, -10.36], [6.277, 2.361, -10.484], [4.483, 8.236, -10.07], [0.103, 6.254, -8.656], [8.202, 2.125, -8.588], [4.083, 2.098, -8.705], [-0.073, 0.016, -7.289], [0.018, 4.2, -7.233], [4.078, 8.346, -7.28], [4.162, 4.249, -7.358], [2.666, 6.386, -8.937], [5.414, 6.202, -8.687], [6.17, -0.006, -5.91], [6.217, 4.15, -5.905], [2.01, 0.009, -5.902], [2.12, 4.153, -5.914], [6.233, 6.233, -4.298], [6.233, 2.078, -4.298], [2.078, 6.233, -4.298], [2.078, 2.078, -4.298], [0.0, 6.233, -2.695], [0.0, 2.078, -2.695], [4.156, 6.233, -2.695], [4.156, 2.078, -2.695], [0.0, 0.0, -1.348], [0.0, 4.156, -1.348], [4.156, 8.311, -1.348], [4.156, 4.156, -1.348], [6.233, 0.0, 0.0], [6.233, 4.156, 0.0], [2.078, 0.0, 0.0], [2.078, 4.156, 0.0], [6.233, 6.233, 1.603], [6.233, 2.078, 1.603], [2.078, 6.233, 1.603], [2.078, 2.078, 1.603], [0.0, 6.233, 3.206], [0.0, 2.078, 3.206], [4.156, 6.233, 3.206], [4.156, 2.078, 3.206], [0.0, 0.0, 4.554], [0.0, 4.156, 4.554], [4.156, 8.311, 4.554], [4.156, 4.156, 4.554], [6.234, -0.005, 5.904], [6.234, 4.15, 5.913], [2.078, -0.004, 5.905], [2.077, 4.15, 5.913], [2.076, 2.067, 7.513], [2.076, 6.233, 7.509], [6.236, 2.066, 7.51], [6.233, 6.232, 7.51], [4.154, 6.225, 9.108], [4.158, 2.061, 9.109], [8.311, 6.231, 9.111], [8.31, 2.057, 9.117], [4.154, 8.298, 10.463], [8.314, 4.145, 10.452], [4.158, 4.143, 10.457], [8.311, 8.296, 10.482], [2.079, 4.136, 11.819], [6.24, 4.146, 11.821], [6.224, 8.293, 11.868], [2.084, 8.292, 11.867], [6.208, 2.063, 13.262], [2.074, 2.057, 13.273], [6.224, 6.218, 13.281], [2.092, 6.21, 13.268], [8.307, 8.306, 14.796], [4.152, 2.74, 14.812], [4.155, 5.524, 14.831], [8.316, 5.538, 14.833], [8.304, 2.758, 14.825], [2.09, 1.342, 16.056], [2.097, 6.937, 16.077], [6.211, 1.355, 16.055], [6.212, 6.95, 16.081], [6.232, 4.143, 16.168], [2.072, 4.133, 16.151], [4.151, 8.304, 17.428], [8.301, 8.312, 17.59], [4.14, 2.734, 17.527], [8.304, 2.743, 17.555], [4.156, 5.535, 17.553], [8.305, 5.544, 17.581], [2.054, 1.373, 18.899], [6.23, 1.376, 18.872], [2.069, 4.136, 18.905], [6.242, 4.143, 18.92], [2.058, 6.92, 18.874], [6.236, 6.916, 18.894], [8.298, 2.763, 20.336], [4.148, 2.753, 20.317], [8.3, 5.532, 20.346], [4.152, 5.522, 20.337], [8.294, 8.315, 20.334], [4.145, 8.31, 20.284]]}}], "notes_on_the_results": {"notes": ["along (001) this ordered alloy is a stack of pure planes, and the search tried only three of each face's four endings, so which parent compound's layer meets the contact, and a surplus of up to a plane, may come from that limit or from only a slight preference"]}, "run_times": ["structure search with the learned potential PET-MAD, 10 runs (113 to 177 atoms): 387 to 831 s each on 16 vCPUs (AMD EPYC, Intel Xeon).", "r²SCAN relaxation in our DFT code, 4 runs (113 to 177 atoms): 55 to 174 s each on 16 vCPUs (AMD EPYC, Intel Xeon).", "r²SCAN single point in our DFT code (122 atoms): 285 s on 16 vCPUs (AMD EPYC).", "r²SCAN single point in our DFT code, 3 runs (113 to 177 atoms): 69 to 226 s each on 16 vCPUs (AMD EPYC)."]}